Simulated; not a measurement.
{"formula": "SnRuS", "space_group": "P2_1/c", "property": "band gap", "method": {"name": "HSE06, without phonons or spin–orbit coupling, but for the values that name the coupling", "program": "dft", "known_error": "In our tests HSE06 closed several narrow gaps, of up to 0.3 eV, and an optical one of 0.75 eV. A zero can also be false where the real crystal has a lower symmetry."}, "notes": ["The calculation keeps the crystal's symmetry, so it could miss a gap that needs orbitals or charges to order, or atoms to pair."], "values": {"band_gap_eV": 0.0, "band_gap_with_spin_orbit_eV": 0.0}, "structure": {"cell": {"a": 6.228, "b": 6.149, "c": 6.255, "beta": 108.86}, "sites": [["Sn", "4e", 0.1386, 0.13, 0.3757], ["Ru", "4e", 0.3081, 0.5206, 0.3128], ["S", "4e", 0.3549, 0.6396, 0.672]], "relaxed_in": "r²SCAN", "starting_structure": "a calculated one from the Alexandria database"}, "ground_state": {"method": "r²SCAN", "program": "dft", "energy_above_hull_meV_per_atom": 83, "band_gap_eV": 0.0, "band_gap_with_spin_orbit_eV": 0.0, "magnetic_order": "none"}, "notes_on_the_results": {"notes": ["When HSE06 is made self-consistent with spin–orbit coupling, there is still no gap."]}, "run_times": {"this_property": ["HSE06 single point with band energies (12 atoms, 72 k-points, bands at 15 k-points): 6.5 min on 16 vCPUs (AMD EPYC).", "HSE06 single point (12 atoms, 72 k-points): 1.8 min on 16 vCPUs (AMD EPYC).", "r²SCAN+SOC single point with band energies (12 atoms, 150 k-points, with a search for the band edges over many further k-points): 34 s on 16 vCPUs (AMD EPYC).", "HSE06+SOC single point with band energies (12 atoms, 72 k-points, bands at 5 k-points): 18 min on 32 vCPUs (AMD EPYC).", "Together these used 12 vCPU-hours."]}}